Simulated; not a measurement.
{"formula": "C12H9Cl5FeN3P3", "space_group": "P2_1/m", "property": "Bader charges", "method": {"name": "r²SCAN+rVV10, with Bader's analysis of an all-electron density by linearised augmented plane waves (LAPW), on the structure that was relaxed by PAW", "program": "dft", "known_error": "We give no figure for the error by LAPW, which is used since the crystal has a C–C bond under 1.3 Å. How the electrons of a short C–C bond, triple or double, are divided between its two carbons is sensitive to the method and the basis, so those carbons' own charges are less sure than an element's mean."}, "notes": ["Sites are numbered by element in the order of the structure's list, and are given only where an element's atoms differ by 0.05 e or more.", "A Bader charge is not an oxidation state: in a salt it's usually smaller, and in an alloy it also counts how the atoms share the space.", "Our own script averages the atoms' charges, and gives any maximum of the density on a bond between two like atoms of a non-metal or metalloid to those atoms.", "The remaining notes are on the crystal's structure and ground state.", "In a crystal of molecules, the gap in r²SCAN+rVV10 was typically 35 to 45% narrower than by G₀W₀ in our tests."], "values": {"mean_charges_e": {"Fe": 0.85, "C": -0.18, "P": 3.37, "N": -2.14, "H": 0.07, "Cl": -0.61}, "charges_of_unlike_sites_e": {"C1": -0.14, "C2": -0.46, "C3": -0.53, "C4": -0.04, "C5": -0.11, "C6": -0.13, "C7": -0.13, "C8": -0.12, "P1": 3.43, "P2": 3.35}, "mean_basin_volumes_Å3": {"Fe": 10.1, "C": 11.3, "P": 4.5, "N": 19.2, "H": 6.2, "Cl": 32.5}}, "structure": {"cell": {"a": 8.073, "b": 8.975, "c": 13.247, "beta": 106.02}, "sites": [["Fe", "2e", 0.1476, 0.25, 0.4278], ["C", "2e", 0.3137, 0.25, 0.5762], ["C", "2e", 0.8125, 0.25, 0.6101], ["C", "2e", 0.855, 0.25, 0.5286], ["C", "2e", 0.9003, 0.25, 0.4343], ["C", "4f", 0.0112, 0.6706, 0.709], ["C", "4f", 0.0627, 0.6199, 0.6205], ["C", "4f", 0.3395, 0.1215, 0.5191], ["C", "4f", 0.3819, 0.1706, 0.4268], ["P", "2e", 0.8132, 0.25, 0.7388], ["P", "4f", 0.3764, 0.5967, 0.15], ["N", "2e", 0.5563, 0.25, 0.8833], ["N", "4f", 0.2638, 0.5987, 0.2305], ["H", "2e", 0.2746, 0.25, 0.648], ["H", "4f", 0.0295, 0.1, 0.2363], ["H", "4f", 0.0736, 0.5056, 0.5977], ["H", "4f", 0.3266, 0.0069, 0.5402], ["H", "4f", 0.4008, 0.0993, 0.3655], ["Cl", "2e", 0.0733, 0.25, 0.8138], ["Cl", "4f", 0.2491, 0.0149, 0.02], ["Cl", "4f", 0.4202, 0.5365, 0.792]], "relaxed_in": "r²SCAN+rVV10", "starting_structure": "a measured one from the Crystallography Open Database"}, "ground_state": {"method": "r²SCAN+rVV10", "program": "dft", "energy_above_hull_meV_per_atom": 311, "magnetic_order": "none"}, "notes_on_the_results": {"notes": ["The basins leave out 5% of the cell, where the density is under 0.001 electrons per bohr³."]}, "run_times": {"this_property": ["r²SCAN+rVV10 all-electron LAPW single point with Bader charges (66 atoms, 54 k-points): 16 min on 16 vCPUs (Intel Xeon)."]}}